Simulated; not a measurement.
{"formula": "Ba3V2O8", "space_group": "R-3m", "property": "relaxed structure and formation energy", "method": {"name": "r²SCAN", "program": "dft", "known_error": "On oxides and halides in our tests, it missed measured formation enthalpies by 0.07 eV per atom and volumes by 1% on average. Its competing phases and elements may have used one too. Put on one zero, their energies agreed within 0.13 meV per atom in nine of ten, but about one magnetic run in fifty ended in another state."}, "notes": ["A learned potential took the relaxation's first steps, and DFT finished it. No distortion of lower symmetry was looked for, except any that an order of spins or orbitals brings, so the crystal may be unstable against one.", "The hull is built from a list of measured and predicted phases of these elements, in the same method. Most of those were relaxed by a learned potential and then loosely by DFT, which in a few left the potential's cell as it was.", "In our tests the cohesive energies of 22 transition metals missed by 0.4 eV per atom on average, and a compound carries its elements' errors in proportion.", "A label such as Ba1 counts that element's sites, in the structure's order.", "The formation energy is relative to bcc Ba, bcc V and O₂ molecules.", "In our tests on thirteen oxides of pentavalent V, the gap in r²SCAN was from 13% narrower than the measured one to 30% wider, and more often wider."], "structure": {"cell": {"a": 5.79, "c": 21.344}, "sites": [["Ba", "3a", 0, 0, 0], ["Ba", "6c", 0, 0, 0.2051], ["V", "6c", 0, 0, 0.4072], ["O", "6c", 0, 0, 0.3276], ["O", "18h", 0.161, 0.839, 0.5657]], "relaxed_in": "r²SCAN", "before_relaxation": {"source": "a measured one from the Crystallography Open Database", "space_group": "R-3m", "cell": {"a": 5.773, "c": 21.339}, "sites": [["Ba", "3a", 0, 0, 0], ["Ba", "6c", 0, 0, 0.2051], ["V", "6c", 0, 0, 0.4073], ["O", "6c", 0, 0, 0.3282], ["O", "18h", 0.1616, 0.8384, 0.5655]]}}, "values": {"formation_energy_eV_per_atom": -3.145, "energy_above_hull_meV_per_atom": 0, "cohesive_energy_eV_per_atom": 6.08, "band_gap_eV": 4.19, "gap_is_direct": false, "least_direct_gap_eV": 4.35, "density_g_per_cm3": 5.16, "volume_Å3_per_atom": 15.89, "magnetic_order": "none", "dimensions_of_bonding": 3, "is_polar": false, "nearest_neighbours_Å": {"V–O": 1.7, "Ba–O": 2.62}, "neighbours": {"Ba1": "12 O (6 at 2.76 and 6 at 3.34 Å)", "Ba2": "10 O (1 at 2.62, 3 at 2.82 and 6 at 2.95 Å)", "V": "4 O (1 at 1.70 and 3 at 1.72 Å) [VO₄ tetrahedron]", "O1": "1 V at 1.70 Å and 4 Ba (1 at 2.62 and 3 at 3.34 Å)", "O2": "1 V at 1.72 Å and 4 Ba (1 at 2.76, 1 at 2.82 and 2 at 2.95 Å)"}, "shortest_distances_of_other_pairs_Å": {"Ba–V": 3.54, "Ba–Ba": 3.72, "V–V": 3.96}, "lowest_mixture_of_other_formulas": [{"formula": "Ba2V2O7", "space_group": "P-1", "share_of_atoms": 0.846, "formation_energy_eV_per_atom": -3.049, "structure_is_from": "the Materials Project"}, {"formula": "BaO", "space_group": "Fm-3m", "share_of_atoms": 0.154, "formation_energy_eV_per_atom": -2.759, "structure_is_from": "the Materials Project"}], "energy_above_that_mixture_meV_per_atom": -141}, "measured": ["Measured at an unlisted temperature: a = 5.773 Å and c = 21.339 Å (Solid State Sciences 10, 370, 2008; COD 9017819). The relaxed volume is 0.6% larger. In the measured cell, the relaxed fractional coordinates put every atom within 0.02 Å of its measured place.", "Measured: band gap 3.8 eV (powder, diffuse reflectance).", "Measured: band gap 3.57 eV (powder, UV-vis diffuse reflectance).", "Measured: density 5.14 g/cm³ (hexagonal, 298 K).", "Measured: density 5.2 g/cm³ (Sr3(PO4)2 type, single crystal, X-ray density, X-ray diffraction).", "Measured: density 5.14 g/cm³.", "Measured: optical gap 4.0 eV (rhombohedral, fundamental absorption boundary, optical absorption).", "Measured: optical gap 3.57 eV (powder, diffuse reflectance edge).", "Measured: volume 15.70 Å³/atom (diffraction).", "Measured: volume 15.88 Å³/atom (diffraction).", "Measured: volume 15.79 Å³/atom (diffraction)."], "notes_on_the_results": {"notes": ["Through its 12 O, Ba1 shares faces with 8 Ba, and edges with 6 Ba and 6 V. Through its 10 O, Ba2 shares faces with 7 Ba, edges with 3 V, and corners with 6 Ba and 4 V. Through its 4 O, V shares edges with 6 Ba, and corners with 4 Ba.", "Learned potentials relaxed some other structures of this formula and put them higher, and DFT didn't calculate them. The nearest is in space group Cmce, and is estimated to lie about 180 meV per atom higher.", "The relaxed crystal is itself among the listed phases, one from the Materials Project, and the Materials Project or the COD lists a sample in its space group.", "No moments survive from a start with parallel spins.", "The band gap is indirect, from the zone-boundary point k = (0, 0, 1.5) to the zone-boundary point k = (0.5, 0, 0.5). The least direct gap lies at the zone-boundary point k = (0.5, 0, 0.5). Here k is in the reciprocal axes of the conventional cell."]}, "run_times": {"relaxation_and_ground_state": ["r²SCAN single point, 2 runs (13 atoms): 4 s (196 k-points) and 10 s (50 k-points, spin-polarised) on 4 vCPUs.", "r²SCAN relaxation (13 atoms, 50 k-points, 6 steps): 17 s on 4 vCPUs (Intel Xeon Platinum 8375C).", "r²SCAN single point with band energies, 3 runs (13 atoms, 4×4×4 k-mesh): from 9 s (bands at 38 k-points) to 27 s (bands at 49 k-points) on 4 vCPUs, summing to 60 s.", "Together these used 6.1 vCPU-minutes."]}}